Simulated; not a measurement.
{"formula": "Ac2O(CN2)2", "space_group": "C2/c", "property": "spin–orbit splittings at the band edges", "method": {"name": "r²SCAN with spin–orbit coupling", "program": "dft", "known_error": "In our tests on 11 semiconductors with no atom heavier than tellurium, r²SCAN's split-off energies were typically 5% under the measured ones (in Carrier and Wei, arXiv:cond-mat/0403409), while its gaps are usually too narrow, and its spin splittings have had only one test against measurement (Sakano et al., arXiv:1205.3005)."}, "notes": ["The bands, and so the gap, were made self-consistent with spin–orbit coupling, with no atom moved.", "The crystal has an inversion, which with time reversal keeps every level twofold, so no band's spins are split.", "Coordinates of k are in the reciprocal axes of the conventional cell.", "The remaining notes are on the crystal's structure and ground state.", "The gap in r²SCAN is typically 20 to 30% too narrow, by our tests."], "structure": {"cell": {"a": 14.002, "b": 6.484, "c": 6.274, "beta": 105.42}, "sites": [["Ac", "8f", 0.1016, 0.215, 0.0771], ["C", "8f", 0.1511, 0.2719, 0.6124], ["O", "4e", 0, 0.9766, 0.25], ["N", "8f", 0.0916, 0.3795, 0.478], ["N", "8f", 0.2066, 0.1583, 0.7466]], "relaxed_in": "r²SCAN", "starting_structure": "a guess, made by putting other elements into another crystal's structure, and relaxing or resizing it with learned potentials"}, "values": {"r²SCAN_gap_without_the_coupling_eV": 4.07, "r²SCAN_gap_with_the_coupling_eV": 4.01, "valence_top_at": "zone-boundary point k = (0.5, 0.5, −0.5)", "conduction_bottom_at": "near k = (0.24, 0, −0.34)", "valence_spin_splitting_meV": 0, "valence_spin_splitting_coefficient_α_eV_Å": 0, "conduction_spin_splitting_meV": 0, "conduction_spin_splitting_coefficient_α_eV_Å": 0}, "ground_state": {"method": "r²SCAN", "program": "dft", "energy_above_hull_meV_per_atom": 0, "magnetic_order": "none"}, "notes_on_the_results": {"notes": ["Without the coupling, neither edge is a threefold level that lies clear of the other bands, so no split-off energy is given."]}, "run_times": {"this_property": ["r²SCAN+SOC single point with band energies (18 atoms, 48 k-points, with a search for the band edges over many further k-points): 9.9 min on 16 vCPUs (Intel Xeon)."]}}